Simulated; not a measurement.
{"formula": "Zn2SnSe4", "space_group": "I-42m", "property": "electronic permittivity and Born charges", "method": {"name": "HSE06 perturbation theory, with the ions held, on the structure from r²SCAN+rVV10", "program": "dft", "known_error": "In our tests of HSE06 on 19 crystals without moments, the electronic permittivity was typically 2% from the measured one, and at worst 35% too low."}, "notes": ["The indices and the reflectance, at normal incidence, hold well below the gap and above the vibrations, and the polarisability is by Clausius and Mossotti's relation. A single permittivity is a mean over directions, and the single index and the reflectance follow from the mean electronic permittivity. The principal indices are listed lowest first, and the birefringence is their spread.", "Tensors have x along a and y in the plane of a and b, and a Born tensor is that of the atom at its site's listed position, with a row for each direction of the field.", "The structure's stability wasn't tested in HSE06.", "The values leave out spin–orbit coupling.", "The remaining notes are on the crystal's structure and ground state.", "The gap in r²SCAN+rVV10 is typically 20 to 30% too narrow, by our tests.", "With spin–orbit coupling a gap in r²SCAN+rVV10 is usually too narrow, so it needn't be nearer the real one than the gap without."], "caution": "Some of these results are doubtful; see the notes after them.", "structure": {"cell": {"a": 5.627, "c": 11.143}, "sites": [["Zn", "4d", 0, 0.5, 0.25], ["Sn", "2a", 0, 0, 0], ["Se", "8i", 0.229, 0.229, 0.378]], "relaxed_in": "r²SCAN+rVV10", "starting_structure": "a calculated one, made by putting other elements into a structure from the Materials Project or the Crystallography Open Database and relaxing it with the learned potential PET-OMat"}, "values": {"electronic_permittivity": 6.69, "refractive_index": 2.59, "principal_refractive_indices": [2.574, 2.574, 2.614], "birefringence": 0.04, "reflectance_below_the_gap": 0.196, "electronic_polarisability_Å3_per_formula_unit": 27.6, "electronic_permittivity_tensor": [[6.62, 0, 0], [0, 6.62, 0], [0, 0, 6.83]], "born_charges_e": [{"site": "Zn", "mean": 2.05, "tensor": [[2.06, -0.56, 0], [0.56, 2.06, 0], [0, 0, 2.03]]}, {"site": "Sn", "mean": 2.98, "tensor": [[2.77, 0, 0], [0, 2.77, 0], [0, 0, 3.41]]}, {"site": "Se", "mean": -1.77, "tensor": [[-1.72, 0.33, -0.41], [0.33, -1.72, -0.41], [-0.32, -0.32, -1.87]]}]}, "ground_state": {"method": "r²SCAN+rVV10", "program": "dft", "energy_above_hull_meV_per_atom": 25, "magnetic_order": "none"}, "notes_on_the_results": {"notes": ["Where the gap without exact exchange is narrow or closed, as it is here, HSE06's electronic permittivity can be far off."]}, "run_times": {"this_property": ["HSE06 single point (7 atoms, 75 k-points): 27 s on 16 vCPUs (Intel Xeon).", "HSE06 DFPT permittivity and Born charges with their ground state (7 atoms, 75 k-points, further k-points of its own for the field's response): 3.9 min on 32 vCPUs (Intel Xeon).", "Together these used 2.2 vCPU-hours."]}}